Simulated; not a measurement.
{"formula": "InN", "space_group": "F-43m", "property": "point defect", "of": {"defect": "N vacancy"}, "method": {"name": "r²SCAN supercell at one k-point, searched from several starting structures in PBEsol, corrected for its size, and set against HSE06's band edges", "program": "VASP 6.6.1, with our DFT code for the band edges and the permittivity, and pydefect 0.10.1 for the correction", "known_error": "Seven anion vacancies' levels were 0.6 eV from measured ones on average; formation energies were 0.5 eV off for Schottky and Frenkel pairs, nearly all in halides, and a like calculation of neutral oxygen vacancies was 0.8 eV off; those tests had no host whose gap r²SCAN closes."}, "caution": "Some of these results are doubtful; see the notes after them.", "structure": {"cell": {"a": 4.999}, "sites": [["In", "4a", 0, 0, 0], ["N", "4c", 0.25, 0.25, 0.25]], "relaxed_in": "r²SCAN", "starting_structure": "a calculated one from the Open Quantum Materials Database"}, "values": {"host_band_gap_eV": 0.47, "stable_charges": [1, 0], "transition_levels": [{"charges": "+1/0", "above_valence_band_eV": 0.46, "below_conduction_band_eV": 0.01, "kind": "shallow donor"}], "formation_energy_with_fermi_level_at_valence_band_top_eV": {"+1": -0.07, "0": 0.39}, "formation_energy_with_fermi_level_in_mid_gap_eV": 0.16, "growth_for_these_energies": {"chemical_potentials_from_elements_at_0_K_eV": {"N": -0.17}, "in_equilibrium_with": ["elemental In"]}}, "ground_state": {"method": "r²SCAN", "program": "our DFT code", "energy_above_hull_meV_per_atom": 13, "magnetic_order": "none"}, "notes_on_the_results": {"notes": ["Charges from +3 to −1 were calculated, in a supercell of 54 atoms whose images lie 10.6 Å apart. There, at one mean-value k-point, away from Γ, VASP relaxed twelve defect structures with PBEsol, and then, with r²SCAN, the best at each charge that the defect held. A relaxation stops, often at its first step in the second functional, once it is predicted to gain under 4 meV more in the first or 8 meV in the second, and that gain is counted. One that runs out of steps may have up to 50 meV left. The size correction (after Kumagai and Oba) uses a static permittivity of 12.7, from our DFT code's perturbation theory with r²SCAN. That functional gives this crystal next to no gap, so the permittivity is a rough one, from a coarse k-mesh that avoids the points of high symmetry, and with the response to a field in HSE06.", "Aligned by the mean electrostatic potential, HSE06's valence-band top lies 0.46 eV below r²SCAN's, and its conduction-band bottom level with r²SCAN's, whose gap is 0.00 eV with the supercell's settings. Since its bands meet or nearly do, r²SCAN's edges needn't be the same states as HSE06's, so whatever rests on them is rough. Unless it is said below, a deep level stays put while those edges move, so its depth changes by that edge's shift.", "The level (+1/0) is shallow: no deeper state of its electron was found by a search that began in PBEsol, and a hydrogen-like model with a calculated band mass of 0.065 free-electron masses binds it by under 0.01 eV.", "At a charge of +1, its 4 nearest In (at first 2.16 Å away) move by under 0.05 Å on average.", "By these energies the crystal can't form from N₂ at 1000 K and 1 bar (−1.03 eV for N), so the growth that needs the least of that gas is taken, whether or not it is the best.", "With the Fermi level at the valence-band top, the formation energy is 3.57 eV at a charge of −1. By these runs that charge is never stable, and in a larger cell the defect may not keep it.", "With the Fermi level less than 0.07 eV above the valence-band top its energy is below zero, so it would form until it had pushed the Fermi level back.", "With so narrow a gap in r²SCAN the bands are far from parabolic, so the band mass is rough, and so is a shallow level's depth.", "The remaining notes are on the crystal's structure and ground state.", "The crystal lies 13 meV per atom above another structure of this formula, a measured one (COD 1010169) in space group P6_3mc.", "The ground state's bands, in r²SCAN, touch or overlap only slightly, and that functional can close a real gap."]}, "run_times": {"this_property": ["Our DFT code, r²SCAN single point, 2 runs (2 atoms): 3 s (7×7×7 k-mesh) and 6 s (19×19×19 k-mesh) on 4 vCPUs (AMD EPYC).", "Our DFT code, HSE06 single point (2 atoms, 8×8×8 k-mesh): 4 s on 16 vCPUs (AMD EPYC).", "Our DFT code, HSE06 single point with band energies (2 atoms, 8×8×8 k-mesh, bands at 2 k-points): 9 s on 16 vCPUs (AMD EPYC).", "Our DFT code, r²SCAN single point with band energies (2 atoms, 8×8×8 k-mesh, bands at 4 k-points): 4 s on 4 vCPUs (AMD EPYC).", "Our DFT code, r²SCAN DFPT permittivity and Born charges with their ground state, stopped by an error (2 atoms, 6×6×6 k-mesh): 2 s on 16 vCPUs (AMD EPYC).", "Our DFT code, HSE06 DFPT permittivity and Born charges with their ground state (2 atoms, 6×6×6 k-mesh): 2.7 min on 16 vCPUs (Intel Xeon).", "Our DFT code, r²SCAN DFPT Γ-point phonons with their ground state (2 atoms, 6×6×6 k-mesh): 13 s on 4 vCPUs (AMD EPYC).", "pydefect, finite-size charge corrections, 13 runs: 2 to 3 s each on 4 vCPUs, summing to 29 s.", "Its runs, timed or not, include those on the perfect crystal, and any on an element, but not those behind its hull of competing phases."]}}